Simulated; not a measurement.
{"formula": "LaZnFeSnO6", "space_group": "Pc", "property": "effective masses", "method": {"name": "r²SCAN+U without spin–orbit coupling or phonons, as the bare bands' conductivity masses, averaged over each edge's carriers at 300 K", "program": "The DFT code and BoltzTraP2 26.3.1"}, "notes": ["A carrier's mass is the harmonic mean over directions.", "The distance to the next band is the least at one k-point, among the states within 0.1 eV of the edge.", "The moments are held in their order, which a real crystal may have lost at 300 K. Another order, even of nearly the same energy, can halve or double a heavy mass.", "Values are capped at 50 mₑ. A heavier mass is only rough, and the interpolation's noise can make it far too light.", "These masses can depend strongly on the U, and with the same U two codes differed by a quarter in one of our tests. Real carriers in such a crystal may hop as small polarons, which are left out.", "The remaining notes are on the crystal's structure and ground state.", "In our tests on oxides, the gap in r²SCAN with a U missed measured ones by 0.5 eV on average, and was about as often too wide as too narrow.", "r²SCAN+U can choose the wrong magnetic order, or give one to a crystal that really has none."], "caution": "Some of these results are doubtful; see the notes after them.", "structure": {"cell": {"a": 5.435, "b": 5.812, "c": 9.509, "beta": 124.7}, "sites": [["La", "2a", 0, 0.1948, 0], ["Zn", "2a", 0.4967, 0.1426, 0.4953], ["Fe", "2a", 0.7396, 0.2781, 0.2526], ["Sn", "2a", 0.2272, 0.2753, 0.7436], ["O", "2a", 0.0845, 0.0501, 0.3012], ["O", "2a", 0.3831, 0.4354, 0.2058], ["O", "2a", 0.4734, 0.0683, 0.6909], ["O", "2a", 0.5629, 0.2318, 0.0017], ["O", "2a", 0.8482, 0.2219, 0.4964], ["O", "2a", 0.9741, 0.455, 0.7988]], "relaxed_in": "r²SCAN+U (U = 2.5 eV on Fe)", "starting_structure": "a calculated one from the Alexandria database"}, "values": {"electron_mass_mₑ": 47, "electron_masses_by_direction_mₑ": {"at 18° from the normal to the bc plane": 32, "at 18° from c": "over 50", "along b": "over 50"}, "electron_density_of_states_mass_mₑ": 20, "effective_density_of_conduction_states_at_300_K_per_cm3": 2.3e+21, "distance_to_the_next_conduction_band_of_its_spin_eV": 0.0, "hole_mass_mₑ": 6.1, "hole_masses_by_direction_mₑ": {"at 19° from a": 4.8, "along b": 5.8, "at 19° from the normal to the ab plane": 8.9}, "hole_density_of_states_mass_mₑ": 9.7, "effective_density_of_valence_states_at_300_K_per_cm3": 7.5e+20, "distance_to_the_next_valence_band_of_its_spin_eV": 0.0}, "ground_state": {"method": "r²SCAN+U", "program": "dft", "energy_above_hull_meV_per_atom": 120, "magnetic_order": "antiferromagnetic"}, "notes_on_the_results": {"notes": ["Electrons: 32.0 mₑ at 18° from the normal to the bc plane, 56 at 18° from c and 71 along b, with a harmonic mean of 47.4. Their density-of-states mass, with all bands and valleys, is 20.4 mₑ. At the edge's own wavevector, the next band of its spin lies 0.05 eV higher. Among the states within 0.1 eV of the edge, that vertical distance falls to zero.", "The magnetic cell is twice as large as the crystal's primitive cell. That folds the bands, so the next band can be the same one, brought from another wavevector."], "on_the_method": {"known_error": "We have no test on magnets or on bands as narrow as its electrons' and holes', whose masses depend strongly on the functional and the U, and whose real carriers often hop as small polarons."}}, "run_times": {"this_property": ["r²SCAN+U single point with band energies, 8 runs (40 atoms, 96 k-points, spin-polarised): from 48 s (bands at 1 k-point) to 8.0 min (bands at 160 k-points) on 16 vCPUs (AMD EPYC), summing to 29 min.", "BoltzTraP2, band interpolation and Boltzmann transport (40 atoms, 30 bands, 270 irreducible k-points): 10 s on 4 vCPUs (AMD EPYC).", "Together these used 7.7 vCPU-hours."]}}